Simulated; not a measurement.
{"material": "amorphous SiO₂/largely crystalline HfO₂ with an oxide layer of Pr", "family": "dipole layers between amorphous silica and largely crystalline hafnia", "design": {"dopant": "Pr", "codopant": null, "share": 50}, "added_cations_1e14_per_cm2": {"Pr": 7.26}, "method": "Learned potentials made this structure. NEP89 quenched the two films, and PET-MAD relaxed them, and then, with every mass set to 25 u, melted the middle of the stack at 5000 K, held it at 3200 K for 4.5 ps, cooled it to 1400 K in 9 ps and then to 100 K, and relaxed it. r²SCAN in our DFT code at 500 eV (PAW, Γ point, dipole correction) then relaxed it for up to 12 steps, towards 0.12 eV/Å. Atoms tagged 0 stayed where the potentials put them, and those tagged 2 moved as one body. The undoped stacks' and crystalline oxides' values were calculated beforehand in our DFT code, with the same PAW files. A threshold shift is the vacuum step of a blank, which is the same stack with a layer of HfO₂, less this stack's. The learned potential is poor for open 4f shells, so it melted La in place of Pr, and only the DFT relaxation tells the two apart. There Pr is trivalent, with its 4f electrons held in the core, so their levels are left out of the gap.", "check_against_measurements": "This method missed its check: for six elements, differences between mean shifts were 0.32 V off, where 0.25 was allowed and predicting no change gives 0.44. That supports a large change's direction, and not its size. The other quantities are unchecked. No measured shift was compared for Pr.", "limits": "There is no silicon channel, gate metal or fixed charge, and the layer was put at the interface by hand. The potentials have no explicit long-range electrostatics. PET-MAD's energies favour large dipoles more than r²SCAN's do, so it probably exaggerates differences between layers. The slab's free faces can set its gap. The melt's height is fixed by an assumed volume for each oxide, which the added thickness mostly repeats.", "note": "This is one small glass. Its step scatters from glass to glass by 0.6 to 1.2 V, depending on the layer, so only the mean of many is a prediction. A state's shares are as our DFT code divides it among the atoms, and another division would give other shares.", "caution": "Some of these results are doubtful; see the notes after them.", "zero_of_the_shifts": "The blank only adds HfO₂ to HfO₂, which should shift nothing, yet its vacuum step lies 0.26 ± 0.05 V from that of the stack with no layer, for an unknown cause. So the zero of these shifts is unsure by about that much, and those from the blank were mostly more negative than the measured ones.", "threshold_shift_of_all_cells_V": {"mean": -0.682, "standard_error": 0.071, "cells": 128, "mean_from_the_stack_with_no_layer": -0.417}, "r2SCAN": {"vacuum_step_hafnia_less_silica_eV": -0.515, "slab_gap_eV": 4.101, "highest_filled_state_shares": {"O": 0.94, "Si": 0.0, "Hf": 0.03, "Pr": 0.03}, "lowest_empty_state_shares": {"O": 0.41, "Si": 0.01, "Hf": 0.05, "Pr": 0.52}, "threshold_shift_V": -1.18, "largest_force_left_eV_per_angstrom": 0.365, "dopants": {"Pr": {"effective_coordination_number": 5.3, "oxygen_bond_angstrom": 2.414, "share_of_its_oxygens_on_Si": 0.35, "share_of_its_oxygens_on_Hf": 0.58}}, "Si_O_Si_bridges": 44, "oxygens_on_one_Si": 8, "O_O_bonds": 0}, "structure_from_the_learned_potentials": {"cell_angstrom": [10.5, 10.5, 30.0], "elements": "O O O O O Si Si O O O O O O O Si O O Si O O O Si Si Si Si O O Si O O O Si O Si O O O O O O O Si O O O Si O Si O O Si Si O O Si O Si O O Si Si O O O Si O Si O O Si O Si O O O O Hf Hf O Hf Hf O O O O O O O O Hf O O Hf Hf O Hf O Hf Hf O O O Hf O Hf Hf O Hf O Hf O O O O Hf O Hf Hf O Hf O Hf O Hf O O O O O O O O O O O O O O O Hf Hf Hf O O Pr O Pr O O Pr O O O Pr Pr O Pr O O O O Pr Pr O", "tags": "00010000110000011110000101110100111110010010011010111110110100111001111021121221221111122221212221111121122211212212122211121112221211222121211211111111111111111111", "positions_angstrom": [[8.595, 2.858, 5.476], [7.49, 2.323, 7.786], [4.572, 2.184, 8.07], [4.978, 4.392, 12.331], [8.938, 7.068, 8.727], [7.246, 3.088, 6.377], [4.482, 1.883, 6.481], [7.182, 4.684, 6.659], [7.267, 3.265, 12.287], [4.764, 0.36, 9.82], [0.291, 10.341, 8.14], [3.583, 8.041, 6.024], [9.866, 8.601, 6.434], [5.073, 6.066, 6.588], [10.054, 2.414, 6.078], [10.435, 4.976, 12.575], [2.525, 8.027, 13.346], [4.875, 2.004, 9.633], [3.717, 2.558, 10.625], [5.875, 2.416, 5.797], [7.478, 7.368, 6.625], [3.532, 6.531, 6.628], [8.811, 2.454, 8.708], [3.677, 8.354, 12.305], [6.568, 6.095, 7.162], [8.662, 3.605, 9.823], [2.167, 0.566, 10.142], [4.049, 0.596, 13.506], [2.935, 6.519, 8.148], [3.648, 5.18, 10.085], [10.207, 0.818, 5.74], [3.209, 9.513, 6.611], [2.451, 5.14, 12.365], [9.08, 9.949, 14.043], [1.25, 2.912, 11.353], [2.723, 1.158, 12.673], [8.997, 1.134, 9.62], [2.65, 5.409, 5.814], [6.499, 6.269, 8.783], [6.155, 2.936, 10.026], [4.184, 0.282, 6.236], [2.167, 3.931, 6.355], [1.085, 5.296, 10.1], [8.343, 9.506, 8.253], [10.048, 2.59, 7.688], [7.689, 6.697, 9.788], [0.34, 2.649, 16.697], [9.527, 10.202, 9.15], [7.466, 5.457, 10.892], [0.786, 3.398, 5.652], [3.904, 5.414, 11.67], [2.408, 1.794, 11.195], [9.844, 9.287, 10.444], [3.301, 8.796, 10.774], [1.082, 4.544, 11.592], [2.064, 4.099, 7.989], [3.35, 9.991, 9.695], [4.571, 9.644, 12.889], [1.741, 9.798, 6.016], [7.347, 3.798, 10.754], [8.673, 8.107, 7.458], [3.147, 9.31, 8.214], [9.269, 7.487, 12.488], [4.504, 6.913, 12.033], [8.809, 8.699, 11.555], [3.262, 2.797, 5.95], [2.335, 5.307, 9.06], [7.519, 8.012, 10.743], [3.515, 0.295, 14.997], [5.872, 3.284, 13.178], [8.394, 9.925, 12.538], [0.245, 10.005, 6.55], [3.926, 2.749, 24.458], [4.975, 7.964, 18.831], [2.306, 4.46, 18.408], [1.485, 2.748, 24.518], [9.086, 1.174, 20.451], [2.634, 4.498, 24.093], [9.134, 7.998, 22.504], [0.951, 9.811, 18.762], [0.046, 6.247, 22.994], [9.175, 9.753, 24.454], [7.53, 0.677, 19.253], [2.571, 6.44, 19.936], [10.083, 9.754, 20.718], [5.054, 9.739, 20.84], [5.065, 4.541, 18.789], [9.174, 2.752, 24.456], [6.733, 2.75, 24.511], [2.633, 0.998, 24.092], [6.414, 1.0, 22.693], [10.349, 6.156, 20.919], [7.88, 4.5, 24.085], [3.575, 4.563, 20.179], [1.484, 9.746, 24.517], [0.047, 2.75, 22.988], [9.137, 1.006, 22.5], [1.035, 2.818, 18.736], [3.548, 1.068, 20.255], [7.809, 2.768, 20.661], [10.119, 4.357, 18.702], [7.657, 8.308, 19.196], [2.633, 7.997, 24.094], [4.998, 2.802, 20.804], [1.733, 6.504, 17.906], [5.296, 6.25, 22.984], [6.41, 4.5, 22.694], [7.881, 7.999, 24.086], [7.537, 4.546, 19.002], [6.398, 2.768, 19.205], [3.886, 1.0, 22.506], [4.997, 1.068, 18.876], [6.734, 6.25, 24.509], [3.927, 9.752, 24.464], [9.274, 7.797, 20.418], [3.885, 8.004, 22.507], [3.653, 8.058, 20.388], [7.883, 1.0, 24.083], [1.162, 0.999, 22.702], [0.049, 9.748, 22.987], [2.464, 9.721, 20.372], [9.025, 4.526, 20.409], [2.493, 2.812, 20.337], [5.296, 2.75, 22.985], [10.426, 9.909, 16.947], [7.201, 2.67, 17.253], [10.366, 2.794, 20.812], [1.16, 4.5, 22.707], [1.486, 6.247, 24.524], [3.929, 6.25, 24.46], [5.483, 7.009, 14.981], [6.734, 9.751, 24.512], [4.995, 6.255, 20.844], [2.181, 1.01, 18.518], [9.131, 4.506, 22.501], [3.882, 4.504, 22.504], [9.175, 6.249, 24.465], [10.152, 1.146, 18.81], [1.162, 7.994, 22.705], [6.11, 9.744, 19.034], [5.295, 9.751, 22.988], [6.44, 6.31, 19.287], [7.87, 6.291, 20.691], [6.412, 8.001, 22.695], [1.059, 0.739, 15.417], [8.666, 6.084, 15.03], [0.538, 6.868, 13.9], [8.101, 9.133, 15.057], [0.291, 6.31, 16.524], [9.062, 4.281, 16.663], [10.48, 7.85, 18.8], [6.881, 6.341, 17.307], [5.173, 1.811, 13.344], [4.302, 8.599, 16.154], [5.094, 5.116, 16.329], [0.09, 9.352, 14.118], [8.797, 7.747, 16.789], [9.229, 0.962, 14.664], [3.253, 6.458, 16.607], [6.254, 9.743, 17.061], [6.22, 4.041, 14.543], [8.199, 0.69, 16.798], [7.125, 6.471, 13.507], [2.344, 8.546, 17.906]]}, "structure_after_r2SCAN": {"cell_angstrom": [10.5, 10.5, 30.0], "elements": "O O O O O Si Si O O O O O O O Si O O Si O O O Si Si Si Si O O Si O O O Si O Si O O O O O O O Si O O O Si O Si O O Si Si O O Si O Si O O Si Si O O O Si O Si O O Si O Si O O O O Hf Hf O Hf Hf O O O O O O O O Hf O O Hf Hf O Hf O Hf Hf O O O Hf O Hf Hf O Hf O Hf O O O O Hf O Hf Hf O Hf O Hf O Hf O O O O O O O O O O O O O O O Hf Hf Hf O O Pr O Pr O O Pr O O O Pr Pr O Pr O O O O Pr Pr O", "tags": "00010000110000011110000101110100111110010010011010111110110100111001111021121221221111122221212221111121122211212212122211121112221211222121211211111111111111111111", "positions_angstrom": [[8.595, 2.858, 5.476], [7.49, 2.323, 7.786], [4.572, 2.184, 8.07], [5.136, 4.422, 12.164], [8.938, 7.068, 8.727], [7.246, 3.088, 6.377], [4.482, 1.883, 6.481], [7.182, 4.684, 6.659], [7.358, 3.299, 12.285], [4.787, 0.348, 9.803], [0.291, 10.341, 8.14], [3.583, 8.041, 6.024], [9.866, 8.601, 6.434], [5.073, 6.066, 6.588], [10.054, 2.414, 6.078], [10.575, 5.046, 12.658], [2.672, 8.007, 13.29], [4.911, 1.986, 9.626], [3.768, 2.56, 10.618], [5.875, 2.416, 5.797], [7.478, 7.368, 6.625], [3.532, 6.531, 6.628], [8.811, 2.454, 8.708], [3.781, 8.335, 12.217], [6.568, 6.095, 7.162], [8.701, 3.618, 9.804], [2.184, 0.611, 10.093], [4.153, 0.58, 13.385], [2.935, 6.519, 8.148], [3.689, 5.119, 9.998], [10.207, 0.818, 5.74], [3.209, 9.513, 6.611], [2.604, 5.098, 12.332], [9.266, 10.16, 13.847], [1.297, 2.946, 11.353], [2.776, 1.152, 12.633], [8.995, 1.133, 9.618], [2.65, 5.409, 5.814], [6.499, 6.269, 8.783], [6.219, 2.88, 10.029], [4.184, 0.282, 6.236], [2.167, 3.931, 6.355], [1.127, 5.337, 10.138], [8.343, 9.506, 8.253], [10.048, 2.59, 7.688], [7.689, 6.715, 9.776], [0.71, 2.925, 16.341], [9.527, 10.202, 9.15], [7.51, 5.453, 10.848], [0.786, 3.398, 5.652], [4.0, 5.409, 11.558], [2.44, 1.818, 11.164], [9.851, 9.25, 10.408], [3.274, 8.813, 10.738], [1.172, 4.582, 11.637], [2.064, 4.099, 7.989], [3.355, 10.01, 9.679], [4.681, 9.648, 12.752], [1.741, 9.798, 6.016], [7.389, 3.788, 10.737], [8.673, 8.107, 7.458], [3.147, 9.31, 8.214], [9.219, 7.528, 12.488], [4.589, 6.921, 11.817], [8.788, 8.729, 11.534], [3.262, 2.797, 5.95], [2.335, 5.307, 9.06], [7.496, 8.028, 10.722], [3.681, 0.298, 14.891], [5.91, 3.287, 13.102], [8.431, 10.036, 12.425], [0.245, 10.005, 6.55], [3.986, 3.088, 24.074], [4.998, 8.342, 18.501], [2.659, 4.651, 17.968], [1.545, 3.088, 24.135], [9.195, 1.551, 20.078], [2.694, 4.837, 23.709], [9.194, 8.337, 22.12], [1.036, 10.073, 18.55], [0.106, 6.586, 22.61], [9.235, 10.092, 24.071], [7.656, 0.875, 19.004], [2.623, 6.556, 19.714], [10.149, 10.082, 20.308], [5.069, 10.097, 20.463], [5.327, 4.787, 18.472], [9.234, 3.091, 24.073], [6.793, 3.089, 24.128], [2.693, 1.337, 23.708], [6.474, 1.34, 22.31], [10.418, 6.53, 20.541], [7.94, 4.839, 23.702], [3.747, 4.808, 19.876], [1.545, 10.085, 24.133], [0.108, 3.089, 22.604], [9.197, 1.345, 22.117], [1.266, 3.088, 18.362], [3.674, 1.344, 19.939], [7.942, 3.199, 20.125], [10.546, 4.81, 18.345], [7.654, 8.547, 18.835], [2.694, 8.336, 23.71], [5.124, 3.107, 20.451], [1.703, 6.623, 17.718], [5.356, 6.589, 22.6], [6.47, 4.84, 22.311], [7.941, 8.338, 23.702], [7.912, 5.087, 18.332], [6.513, 3.057, 18.755], [3.946, 1.34, 22.123], [5.136, 1.429, 18.502], [6.794, 6.59, 24.126], [3.987, 10.092, 24.08], [9.252, 8.116, 20.064], [3.945, 8.343, 22.124], [3.58, 8.352, 19.95], [7.943, 1.34, 23.7], [1.222, 1.338, 22.319], [0.109, 10.087, 22.604], [2.496, 10.098, 20.185], [9.216, 4.914, 19.958], [2.608, 3.097, 20.015], [5.356, 3.089, 22.602], [10.732, 10.161, 16.682], [7.471, 2.844, 16.974], [10.466, 3.156, 20.432], [1.22, 4.84, 22.323], [1.547, 6.586, 24.141], [3.99, 6.589, 24.077], [5.424, 7.007, 14.514], [6.795, 10.09, 24.128], [5.071, 6.562, 20.448], [2.312, 1.229, 18.222], [9.191, 4.845, 22.118], [3.943, 4.843, 22.12], [9.235, 6.588, 24.082], [10.228, 1.53, 18.41], [1.222, 8.333, 22.322], [6.162, 10.068, 18.692], [5.356, 10.09, 22.605], [6.473, 6.626, 18.93], [7.919, 6.551, 20.348], [6.472, 8.34, 22.312], [1.285, 0.948, 15.148], [8.565, 6.085, 14.993], [0.619, 7.086, 13.85], [8.383, 9.355, 14.955], [0.352, 6.596, 16.165], [9.267, 4.378, 16.371], [10.389, 8.089, 18.417], [6.439, 6.859, 16.916], [5.248, 1.802, 13.178], [4.645, 8.644, 15.897], [4.904, 5.282, 16.11], [0.272, 9.569, 13.782], [8.702, 7.808, 16.575], [9.425, 1.183, 14.433], [3.194, 6.793, 16.385], [6.442, 10.022, 16.743], [6.135, 4.053, 14.472], [8.457, 0.805, 16.59], [7.149, 6.277, 13.301], [2.387, 8.608, 18.119]]}, "notes_on_the_results": {"known_limit": "Where our DFT code holds a lanthanide's 4f shell in the core, it uses pslibrary's PAW files with an added f projector. That projector was set by agreement with VASP, so a repeat in VASP isn't wholly independent. "}, "run_times": ["melt and quench of 2 cells with the learned potential PET-MAD, 64 runs (164 atoms): 1,977 to 4,476 s each on 4 vCPUs (AMD EPYC, Intel Xeon).", "r²SCAN relaxation in our DFT code, 128 runs (164 atoms): 141 to 1,120 s each on 16 vCPUs (AMD EPYC, Intel Xeon).", "HSE06 single point in our DFT code, 4 runs (164 atoms): 504 to 854 s each on 16 vCPUs (AMD EPYC, Intel Xeon)."]}